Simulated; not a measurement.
{"formula": "HfTeO5", "space_group": "C2/c", "property": "spin–orbit splittings at the band edges", "method": {"name": "r²SCAN with spin–orbit coupling", "program": "dft", "known_error": "In our tests on 11 semiconductors with no atom heavier than tellurium, r²SCAN's split-off energies were typically 5% under the measured ones (in Carrier and Wei, arXiv:cond-mat/0403409), while its gaps are usually too narrow, and its spin splittings have had only one test against measurement (Sakano et al., arXiv:1205.3005)."}, "notes": ["The bands, and so the gap, were made self-consistent with spin–orbit coupling, with no atom moved.", "The crystal has an inversion, which with time reversal keeps every level twofold, so no band's spins are split.", "Coordinates of k are in the reciprocal axes of the conventional cell.", "The remaining notes are on the crystal's structure and ground state.", "The gap in r²SCAN is typically 20 to 30% too narrow, by our tests."], "values": {"r²SCAN_gap_without_the_coupling_eV": 2.75, "r²SCAN_gap_with_the_coupling_eV": 2.76, "valence_top_at": "Γ", "conduction_bottom_at": "zone-boundary point k = (1, 0, 0)", "valence_spin_splitting_meV": 0, "valence_spin_splitting_coefficient_α_eV_Å": 0, "conduction_spin_splitting_meV": 0, "conduction_spin_splitting_coefficient_α_eV_Å": 0}, "structure": {"cell": {"a": 8.514, "b": 6.193, "c": 7.339, "beta": 115.41}, "sites": [["Hf", "4e", 0, 0.4636, 0.25], ["Te", "4a", 0, 0, 0], ["O", "4e", 0, 0.1047, 0.25], ["O", "8f", 0.0122, 0.3045, 0.966], ["O", "8f", 0.2409, 0.023, 0.6256]], "relaxed_in": "r²SCAN", "starting_structure": "a calculated one from the Alexandria database"}, "ground_state": {"method": "r²SCAN", "program": "dft", "energy_above_hull_meV_per_atom": 0, "magnetic_order": "none"}, "notes_on_the_results": {"notes": ["Without the coupling, neither edge is a threefold level that lies clear of the other bands, so no split-off energy is given."]}, "run_times": {"this_property": ["r²SCAN+SOC single point with band energies (14 atoms, 63 k-points, with a search for the band edges over many further k-points): 26 s on 16 vCPUs (AMD EPYC)."]}}